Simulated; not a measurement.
{"formula": "YPt2B2C", "space_group": "I4/mmm", "property": "shifts of the vibrations at Γ with pressure", "method": {"name": "harmonic modes at Γ, from force constants by perturbation theory in r²SCAN, in cells with 2% less and more volume, with the shape and atoms relaxed", "program": "The DFT code, with our own scripts for the modes and their slopes", "known_error": "In our only test on a metal, Sb, the slope was nearly twice the measured one, while in 14 insulators without moments, half of 62 measured slopes, all under 10 cm⁻¹ per GPa, were met within 0.4."}, "notes": ["A Grüneisen parameter is −d ln ν/d ln V, and a slope is that times the frequency over the bulk modulus, both at zero pressure and 0 K.", "In our tests, two codes' Grüneisen parameters differed by up to 0.15 for lines above 170 cm⁻¹, and mostly by up to 0.4 for those from 90 to 150, and none under 90 was compared. For a line near 90 cm⁻¹ that pressure softens fast, they were −5.9 and −4.4.", "In our tests on 20 non-magnetic metals in r²SCAN, 1.5 times the k-points along each axis changed the highest line's Grüneisen parameter by 3% or less in 18, and by 10 and 14% in the other two.", "The k-points can move a metal's low modes far: in our tests a denser mesh raised one by half in one metal, and made a large imaginary one real in another.", "The values leave out spin–orbit coupling."], "caution": "Some of these results are doubtful; see the notes after them.", "values": {"highest_mode_slope_cm-1_per_GPa": 6.8, "highest_mode_gruneisen_parameter": 1.08, "least_gruneisen_parameter_of_modes_from_50_cm-1": 0.81, "modes": [{"frequency_cm-1": 60, "symmetry": "B1g", "allowed_in": "Raman", "gruneisen_parameter": 4.1, "slope_cm-1_per_GPa": 1.1, "kinetic_energy_and_motion": "Pt 100%"}, {"frequency_cm-1": 99, "symmetry": "Eu", "allowed_in": "infrared", "gruneisen_parameter": 2.5, "slope_cm-1_per_GPa": 1.1, "kinetic_energy_and_motion": "Y 78%, Pt 20%"}, {"frequency_cm-1": 131, "symmetry": "A2u", "allowed_in": "infrared", "gruneisen_parameter": 3.0, "slope_cm-1_per_GPa": 1.8, "kinetic_energy_and_motion": "Y 82%, Pt 17%"}, {"frequency_cm-1": 211, "symmetry": "Eg", "allowed_in": "Raman", "gruneisen_parameter": 1.78, "slope_cm-1_per_GPa": 1.7, "kinetic_energy_and_motion": "Pt 97%"}, {"frequency_cm-1": 296, "symmetry": "Eu", "allowed_in": "infrared", "gruneisen_parameter": 2.79, "slope_cm-1_per_GPa": 3.8, "kinetic_energy_and_motion": "C 59%, B 34%; shifts B₂C groups"}, {"frequency_cm-1": 380, "symmetry": "A2u", "allowed_in": "infrared", "gruneisen_parameter": 1.68, "slope_cm-1_per_GPa": 3.0, "kinetic_energy_and_motion": "B 63%, C 30%; shifts B₂C groups"}, {"frequency_cm-1": 415, "symmetry": "Eg", "allowed_in": "Raman", "gruneisen_parameter": 1.94, "slope_cm-1_per_GPa": 3.7, "kinetic_energy_and_motion": "B 97%; turns B₂C groups"}, {"frequency_cm-1": 419, "symmetry": "Eu", "allowed_in": "infrared", "gruneisen_parameter": 0.81, "slope_cm-1_per_GPa": 1.6, "kinetic_energy_and_motion": "B 62%, C 38%; bends B₂C groups"}, {"frequency_cm-1": 919, "symmetry": "A1g", "allowed_in": "Raman", "gruneisen_parameter": 1.18, "slope_cm-1_per_GPa": 5.0, "kinetic_energy_and_motion": "B 100%; stretches B–C symmetrically"}, {"frequency_cm-1": 1362, "symmetry": "A2u", "allowed_in": "infrared", "gruneisen_parameter": 1.08, "slope_cm-1_per_GPa": 6.8, "kinetic_energy_and_motion": "C 68%, B 32%; stretches B–C antisymmetrically"}], "bulk_modulus_GPa": 217, "percent_change_of_axes_for_1_percent_of_volume": {"a": 0.34, "c": 0.32}}, "structure": {"cell": {"a": 3.777, "c": 10.803}, "sites": [["Y", "2a", 0, 0, 0], ["Pt", "4d", 0, 0.5, 0.25], ["B", "4e", 0, 0, 0.3636], ["C", "2b", 0, 0, 0.5]], "relaxed_in": "r²SCAN", "starting_structure": "a calculated one from the Materials Cloud three-dimensional crystals database, as copied in the data set Massive Atomic Diversity"}, "ground_state": {"method": "r²SCAN", "program": "dft", "energy_above_hull_meV_per_atom": 62, "magnetic_order": "none"}, "notes_on_the_results": {"notes": ["If it's really a metal, free electrons largely hide the infrared lines.", "A separate calculation of its harmonic spectrum, by frozen waves, found no imaginary mode at its own wavevectors."]}, "run_times": {"this_property": ["r²SCAN relaxation in a fixed cell, 5 runs (6 atoms, 1,125 k-points): from 6 s (1 step) to 9 s (3 steps) on 16 vCPUs (AMD EPYC), summing to 36 s.", "r²SCAN DFPT Γ-point phonons with their ground state, 3 runs (6 atoms, 1,125 k-points): 2.2 to 2.4 min each on 16 vCPUs (AMD EPYC), summing to 7.0 min.", "Together these used 2.0 vCPU-hours."]}}